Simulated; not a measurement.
{"formula": "Hf6Rh5Pd", "space_group": "Immm", "property": "relaxed structure and formation energy", "method": {"name": "r²SCAN", "program": "dft", "known_error": "On alloys and other crystals with few anions or none in our tests, it missed measured formation enthalpies by 0.05 eV per atom and volumes by 1.5% on average. Its competing phases and elements may have used any of our builds. Put on one zero, their energies agreed within 0.13 meV per atom in nine of ten, but about one magnetic run in fifty ended in another state."}, "notes": ["A learned potential took the relaxation's first steps, and DFT finished it. No distortion of lower symmetry was looked for, except any that an order of spins or orbitals brings, so the crystal may be unstable against one.", "The values with spin–orbit coupling rest on a further run, with no atom moved. All the others leave it out.", "The hull is built from a list of measured and predicted phases of these elements, in the same method. Most of those were relaxed by a learned potential and then loosely by DFT, which in a few left the potential's cell as it was.", "In our tests the cohesive energies of 22 transition metals missed by 0.4 eV per atom on average, and a compound carries its elements' errors in proportion.", "The states at the Fermi level are averaged over about 0.1 eV.", "A label such as Hf1 counts that element's sites, in the structure's order.", "The formation energy is relative to hcp Hf, fcc Rh and fcc Pd (ferromagnetic in r²SCAN, unlike the real metal; the moments lower that metal by about 10 meV per Pd atom).", "Our list of phases has no other structure of this formula, so none was compared."], "values": {"formation_energy_eV_per_atom": -0.833, "energy_above_hull_meV_per_atom": 69, "cohesive_energy_eV_per_atom": 6.62, "band_gap_eV": 0.0, "states_at_fermi_level_per_eV_per_atom": 0.65, "unenhanced_sommerfeld_coefficient_mJ_per_K2_per_mol_of_atoms": 1.54, "density_g_per_cm3": 13.45, "volume_Å3_per_atom": 17.41, "magnetic_order": "none", "formation_energy_with_spin_orbit_eV_per_atom": -0.839, "band_gap_with_spin_orbit_eV": 0.0, "states_at_fermi_level_with_spin_orbit_per_eV_per_atom": 0.66, "dimensions_of_bonding": 3, "is_polar": false, "nearest_neighbours_Å": {"Hf–Rh": 2.71, "Hf–Pd": 2.82}, "neighbours": {"Hf1": "6 Rh (2 at 2.76, 2 at 2.82 and 2 at 2.97 Å), 2 Pd at 2.82 Å and 6 Hf (4 at 3.26 and 2 at 3.29 Å)", "Hf2": "7 Rh at 2.71 to 2.91 Å, 1 Pd at 2.84 Å and 6 Hf at 3.24 to 3.32 Å", "Rh1": "8 Hf (4 at 2.82 and 4 at 2.85 Å), 4 Rh at 3.19 Å and 2 Pd at 3.29 Å", "Rh2": "8 Hf (2 at 2.76, 4 at 2.83 and 2 at 2.91 Å) and 6 Rh (2 at 3.19, 2 at 3.21 and 2 at 3.30 Å)", "Rh3": "8 Hf (2 at 2.71, 4 at 2.81 and 2 at 2.97 Å) and 4 Rh (2 at 3.21 and 2 at 3.30 Å)", "Pd": "8 Hf (4 at 2.82 and 4 at 2.84 Å) and 6 Rh (2 at 3.29 and 4 at 3.37 Å)"}, "lowest_mixture_of_other_formulas": [{"formula": "HfRh", "space_group": "Cmcm", "share_of_atoms": 0.833, "formation_energy_eV_per_atom": -0.946, "structure_is_by_analogy": true}, {"formula": "HfPd", "space_group": "Cmcm", "share_of_atoms": 0.167, "formation_energy_eV_per_atom": -0.684, "structure_is_by_analogy": true}], "energy_above_that_mixture_meV_per_atom": 69}, "structure": {"cell": {"a": 4.571, "b": 6.585, "c": 13.885}, "sites": [["Hf", "4g", 0, 0.25, 0], ["Hf", "8l", 0, 0.2481, 0.3328], ["Rh", "2b", 0, 0.5, 0.5], ["Rh", "4i", 0, 0, 0.1598], ["Rh", "4j", 0.5, 0, 0.322], ["Pd", "2c", 0.5, 0.5, 0]], "relaxed_in": "r²SCAN", "before_relaxation": {"source": "a calculated one from the Alexandria database", "space_group": "C2/m", "cell": {"a": 14.651, "b": 6.507, "c": 4.659, "beta": 107.82}, "sites": [["Hf", "4g", 0, 0.2483, 0], ["Hf", "8j", 0.1679, 0.2494, 0.6687], ["Rh", "2c", 0, 0, 0.5], ["Rh", "4i", 0.1648, 0, 0.169], ["Rh", "4i", 0.3299, 0, 0.831], ["Pd", "2d", 0, 0.5, 0.5]]}}, "notes_on_the_results": {"notes": ["The crystal's relaxation began in space group C2/m with 12 atoms in the primitive cell, and ended within 0.03 Å of the higher symmetry of space group Immm.", "No lower state came from starting with parallel or opposed spins."]}, "run_times": {"relaxation_and_ground_state": ["The learned potential PET-MAD, first guess at the structure, which DFT may not use (12 atoms): 15 s on 4 vCPUs (Intel Xeon).", "r²SCAN single point, 3 runs (12 atoms): from 12 s (160 k-points, light settings) to 49 s (192 k-points, light settings) on 4 vCPUs, summing to 90 s.", "r²SCAN single point, 9 runs (light settings): from 10 s (12 atoms, 240 k-points) to 1.7 min (24 atoms, 120 k-points, spin-polarised) on 16 vCPUs (Intel Xeon), summing to 5.0 min.", "r²SCAN relaxation, 2 runs (12 atoms): 38 s (432 k-points, 5 steps) and 76 s (192 k-points, 12 steps) on 16 vCPUs (Intel Xeon).", "r²SCAN single point with band energies (12 atoms, 192 k-points, bands at 282 k-points): 20 s on 16 vCPUs (AMD EPYC).", "r²SCAN single point with density of states (12 atoms, 100 k-points, 800-point k-mesh for the density of states): 15 s on 16 vCPUs (Intel Xeon).", "r²SCAN+SOC single point with density of states (12 atoms, 100 k-points, 800-point k-mesh for the density of states): 1.7 min on 16 vCPUs (Intel Xeon).", "Together these used 2.6 vCPU-hours."]}}